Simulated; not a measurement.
{"material": "amorphous TiO₂ on monolayer WS₂", "family": "amorphous insulators on monolayer channels", "design": {"channel": "WS2", "host": "Ti", "guest": null, "share": 0.1, "nitrogen": 0}, "what": "one periodic stack of amorphous TiO₂ and monolayer WS₂, with two interfaces", "formula": "Ti38W12H8O80S24", "method": "A stack is periodic, with one perfect trigonal prismatic sheet of 12 formula units between the two faces of a film of the insulator. The film was melted and quenched alone by the learned potential PET-MAD, with every mass set to 25 u, and four hydrogens on each face, which extra anions balance (two H₂O in an oxide). Restraints kept it within 21 Å, the anions apart, and each hydrogen on an anion near its face. That potential, with D3's dispersion, laid the sheet on the film and set the stack's height. Then r²SCAN+rVV10 relaxed its atoms for up to about eight steps at Γ, and r²SCAN at one other k-point lined up the sheet and the film's middle by the potentials at their atoms. The insulator's edges are medians over 6 cells of the glass alone, which PET-MAD quenched and r²SCAN relaxed. They are from PBE0 with 1/ε∞ of exact exchange, in one snapshot of PET-MAD's zero-point and 300 K vibrations. The sheet is cut from the 2H crystal, as r²SCAN+rVV10 relaxes that. Its edges are the free sheet's in HSE06, each moved as spin–orbit coupling moves r²SCAN's. The code is our DFT code, but for the crystal, the spin–orbit shifts and the glass's ε∞, which are VASP's.", "check_against_measurements": {"summary": "This method failed its check, against 20 barriers for holes by photoemission on MoS₂ and WS₂ of one or more layers. A change of insulator was 1.31 eV off (root mean square), where 0.5 was allowed and predicting no change gives 1.28. The values were 1.0 eV off, and the worst, one each of TiO₂ and ZnO, 2.5 eV. Three changes of channel on silica were 0.95 eV off, against 0.57. Six conduction edges by internal photoemission were from 0.4 eV too low to 1.4 eV too high. These figures are from before hydrogen was tethered to the anions in the melt. The channel's gap, which the barrier for electrons subtracts, is unchecked, as are the density, the permittivity and the bonds.", "properties": {}}, "caveats": ["The barriers rest on the dipoles of the film's faces, which the potential and the assumed amount of hydrogen set, and the standard errors leave that out. The potential feels no long-range field, and nothing keeps a film unpolarised. So a stack's barriers are for the film's middle, between faces whose own can differ by 2 eV. An insulator that is grown on a sheet may meet it quite differently, and its screening of the sheet's gap isn't included.", "A stack has a gap if r²SCAN gives it over 0.3 eV at its one k-point. The others are averaged in, and the mean is unsound if they are the majority.", "By our own rule, a cell is partly crystallised if its cations' strongest Bragg peak is over half a perfect crystal's. Glassy ones have 0.15 to 0.4 of it, and some lie between.", "The hybrid's gaps of these glasses can miss those of real films by about 2 eV either way. Silica's is 9.9 eV against a measured 8.9 (Afanas'ev and Stesmans, 2000).", "The quick quench leaves defects in some films, such as molecules of water, or silicon with under four anions."], "this_stack": {"electron_barrier_ev": -0.375, "hole_barrier_ev": 2.947, "r2scan_gap_at_one_k_point_ev": 1.182}, "mean_of_all_stacks": {"electron_barrier_ev": -0.002, "hole_barrier_ev": 2.573, "percent_with_a_gap": 100.0}, "partly_crystallised": false, "strongest_bragg_peak_of_the_cations": 0.24, "closest_pair_across_without_hydrogen": {"atoms": "S–O", "angstrom": 2.86}, "hydrogens_on_no_anion": 0, "oxygens_with_two_or_more_hydrogens": 3, "quench_ps": 14.4, "structure_from_learned_potential": {"lattice_angstrom": [[10.97, 0.0, 0.0], [-5.485, 9.5, 0.0], [0.0, 0.0, 23.358]], "sites_fractional": [["W", 0.1439, 0.6502, 0.0614], ["S", 0.8103, 0.3165, 0.9945], ["S", 0.8108, 0.3174, 0.1282], ["W", 0.3104, 0.9834, 0.0617], ["S", 0.9769, 0.6501, 0.9947], ["S", 0.977, 0.6499, 0.1283], ["W", 0.1436, 0.1505, 0.0619], ["S", 0.8102, 0.8171, 0.9956], ["S", 0.8106, 0.8173, 0.1287], ["W", 0.3105, 0.4832, 0.0619], ["S", 0.977, 0.1501, 0.9947], ["S", 0.9768, 0.151, 0.1288], ["W", 0.4761, 0.8161, 0.0621], ["S", 0.1445, 0.4832, 0.9947], ["S", 0.1436, 0.4838, 0.1284], ["W", 0.4759, 0.3156, 0.0625], ["S", 0.1435, 0.9834, 0.995], ["S", 0.1437, 0.9836, 0.1286], ["W", 0.6436, 0.6496, 0.0621], ["S", 0.3106, 0.3169, 0.9951], ["S", 0.3096, 0.3169, 0.1291], ["W", 0.8114, 0.9842, 0.0619], ["S", 0.4777, 0.6506, 0.9954], ["S", 0.4773, 0.6503, 0.1289], ["W", 0.644, 0.1507, 0.0618], ["S", 0.3111, 0.8171, 0.9946], ["S", 0.3095, 0.817, 0.1283], ["W", 0.8103, 0.483, 0.0615], ["S", 0.4773, 0.1502, 0.995], ["S", 0.4774, 0.1491, 0.1288], ["W", 0.9772, 0.8167, 0.0618], ["S", 0.6415, 0.4815, 0.9959], ["S", 0.6444, 0.4832, 0.1289], ["W", 0.9771, 0.3167, 0.0616], ["S", 0.6428, 0.9824, 0.9959], ["S", 0.6445, 0.9842, 0.1277], ["Ti", 0.2426, 0.3225, 0.6738], ["O", 0.2899, 0.467, 0.7359], ["O", 0.0319, 0.4799, 0.5343], ["Ti", 0.3227, 0.6955, 0.4882], ["Ti", 0.3287, 0.0442, 0.3254], ["O", 0.2446, 0.2201, 0.6136], ["Ti", 0.0807, 0.3596, 0.4952], ["O", 0.2095, 0.1253, 0.3065], ["Ti", 0.12, 0.134, 0.792], ["Ti", 0.2389, 0.8862, 0.7783], ["O", 0.954, 0.0706, 0.827], ["Ti", 0.5782, 0.3657, 0.6695], ["O", 0.2772, 0.4176, 0.3371], ["O", 0.902, 0.9244, 0.4945], ["O", 0.8118, 0.1699, 0.6911], ["O", 0.6937, 0.0121, 0.5367], ["Ti", 0.7753, 0.9337, 0.8099], ["O", 0.4063, 0.3786, 0.4345], ["Ti", 0.3817, 0.8917, 0.6245], ["O", 0.5072, 0.4626, 0.5441], ["O", 0.4451, 0.2557, 0.3462], ["O", 0.8093, 0.4427, 0.6402], ["O", 0.6527, 0.6437, 0.4618], ["O", 0.8322, 0.8513, 0.7514], ["Ti", 0.7576, 0.0544, 0.6212], ["O", 0.0956, 0.3813, 0.6459], ["O", 0.8945, 0.5147, 0.8382], ["Ti", 0.6134, 0.0895, 0.744], ["O", 0.4414, 0.5342, 0.8679], ["Ti", 0.9172, 0.3493, 0.6674], ["O", 0.7595, 0.1345, 0.2384], ["O", 0.2362, 0.2959, 0.8266], ["Ti", 0.4532, 0.5283, 0.4775], ["O", 0.6459, 0.9199, 0.3233], ["O", 0.3189, 0.7188, 0.6709], ["O", 0.3613, 0.5289, 0.6299], ["Ti", 0.3749, 0.0128, 0.4769], ["O", 0.1845, 0.8598, 0.3395], ["O", 0.2673, 0.4908, 0.513], ["O", 0.9454, 0.4537, 0.7355], ["O", 0.3699, 0.6988, 0.3261], ["O", 0.5984, 0.7505, 0.666], ["O", 0.7031, 0.2098, 0.8068], ["O", 0.8358, 0.2387, 0.5875], ["O", 0.9069, 0.7576, 0.6565], ["O", 0.6166, 0.4224, 0.8244], ["Ti", 0.585, 0.2431, 0.3898], ["Ti", 0.6279, 0.0567, 0.2848], ["Ti", 0.2841, 0.085, 0.5946], ["O", 0.6921, 0.7833, 0.8553], ["O", 0.7209, 0.0391, 0.874], ["O", 0.6343, 0.2759, 0.7197], ["Ti", 0.6982, 0.8544, 0.4991], ["Ti", 0.2314, 0.549, 0.3639], ["O", 0.9268, 0.6868, 0.5487], ["O", 0.4897, 0.8654, 0.2344], ["O", 0.1787, 0.656, 0.4296], ["O", 0.8689, 0.9827, 0.6185], ["Ti", 0.9044, 0.5224, 0.5669], ["Ti", 0.6073, 0.5913, 0.8372], ["O", 0.2839, 0.9694, 0.6548], ["O", 0.5037, 0.7088, 0.5274], ["Ti", 0.9327, 0.3095, 0.3722], ["O", 0.4538, 0.0605, 0.2756], ["Ti", 0.2148, 0.5753, 0.6158], ["O", 0.0729, 0.2002, 0.5185], ["O", 0.7146, 0.2162, 0.3516], ["O", 0.1529, 0.1357, 0.4169], ["O", 0.5055, 0.2475, 0.6036], ["O", 0.6392, 0.6612, 0.3473], ["O", 0.5645, 0.9908, 0.6488], ["O", 0.9491, 0.1883, 0.3272], ["O", 0.9223, 0.7064, 0.4004], ["O", 0.5722, 0.1845, 0.4749], ["O", 0.0944, 0.724, 0.739], ["O", 0.1311, 0.4823, 0.8373], ["Ti", 0.915, 0.8418, 0.5839], ["O", 0.381, 0.6879, 0.7869], ["Ti", 0.7383, 0.3898, 0.7884], ["O", 0.1041, 0.3717, 0.418], ["O", 0.4272, 0.9916, 0.7618], ["O", 0.1802, 0.0049, 0.7954], ["Ti", 0.5513, 0.6276, 0.6006], ["Ti", 0.064, 0.5877, 0.806], ["O", 0.6532, 0.9547, 0.7629], ["Ti", 0.2889, 0.4819, 0.8176], ["Ti", 0.0901, 0.0574, 0.4877], ["O", 0.6856, 0.4283, 0.4063], ["O", 0.0404, 0.4773, 0.3383], ["Ti", 0.7306, 0.6116, 0.4001], ["Ti", 0.7283, 0.7066, 0.7072], ["O", 0.1844, 0.7633, 0.8379], ["Ti", 0.7422, 0.2033, 0.5155], ["O", 0.1048, 0.9727, 0.5634], ["O", 0.7782, 0.5631, 0.7341], ["O", 0.865, 0.2582, 0.4594], ["O", 0.0527, 0.5938, 0.6329], ["Ti", 0.4255, 0.6541, 0.7205], ["Ti", 0.2894, 0.2778, 0.3712], ["Ti", 0.1086, 0.774, 0.406], ["O", 0.7255, 0.7527, 0.5656], ["O", 0.1787, 0.9164, 0.4599], ["O", 0.6349, 0.5479, 0.6425], ["Ti", 0.5308, 0.3119, 0.531], ["O", 0.6517, 0.8711, 0.4295], ["O", 0.3888, 0.9921, 0.5583], ["O", 0.3407, 0.1651, 0.5124], ["O", 0.3976, 0.627, 0.4236], ["O", 0.2845, 0.7267, 0.5648], ["O", 0.115, 0.1841, 0.7184], ["O", 0.4161, 0.3314, 0.6971], ["O", 0.7791, 0.6288, 0.8889], ["Ti", 0.9432, 0.6219, 0.6905], ["O", 0.5731, 0.6171, 0.759], ["Ti", 0.5536, 0.7642, 0.3641], ["O", 0.7329, 0.3815, 0.5316], ["O", 0.4202, 0.8753, 0.4699], ["O", 0.4195, 0.0499, 0.3952], ["H", 0.4252, 0.7994, 0.2639], ["H", 0.5428, 0.8218, 0.2217], ["H", 0.1083, 0.0679, 0.308], ["H", 0.9012, 0.1667, 0.2896], ["H", 0.7205, 0.1197, 0.8534], ["H", 0.839, 0.7284, 0.8951], ["H", 0.6251, 0.9779, 0.8862], ["H", 0.8357, 0.5854, 0.8741]]}, "structure_after_r2scan": {"lattice_angstrom": [[10.97, 0.0, 0.0], [-5.485, 9.5, 0.0], [0.0, 0.0, 23.358]], "sites_fractional": [["W", 0.1166, 0.6491, 0.0635], ["S", 0.7828, 0.3166, 0.9954], ["S", 0.7827, 0.316, 0.1301], ["W", 0.2826, 0.982, 0.0632], ["S", 0.9509, 0.6489, 0.9967], ["S", 0.9493, 0.6489, 0.1306], ["W", 0.1158, 0.1493, 0.0629], ["S", 0.7827, 0.8149, 0.9959], ["S", 0.7828, 0.8166, 0.1301], ["W", 0.2823, 0.4819, 0.0634], ["S", 0.9501, 0.1499, 0.9951], ["S", 0.9491, 0.1489, 0.1299], ["W", 0.4485, 0.8154, 0.0631], ["S", 0.1165, 0.4826, 0.996], ["S", 0.1154, 0.4815, 0.1305], ["W", 0.4479, 0.3147, 0.064], ["S", 0.1161, 0.9822, 0.9959], ["S", 0.116, 0.9827, 0.1303], ["W", 0.6157, 0.6487, 0.0633], ["S", 0.2828, 0.3159, 0.996], ["S", 0.2812, 0.315, 0.1309], ["W", 0.7839, 0.9831, 0.0622], ["S", 0.4489, 0.6489, 0.9961], ["S", 0.4494, 0.649, 0.1303], ["W", 0.6161, 0.1504, 0.0627], ["S", 0.2824, 0.8155, 0.9958], ["S", 0.2826, 0.8157, 0.1306], ["W", 0.7823, 0.4822, 0.0632], ["S", 0.4483, 0.1493, 0.996], ["S", 0.4494, 0.1482, 0.1307], ["W", 0.9495, 0.8157, 0.0633], ["S", 0.6128, 0.4797, 0.9972], ["S", 0.6158, 0.4822, 0.1308], ["W", 0.9491, 0.3155, 0.0628], ["S", 0.6146, 0.9822, 0.9961], ["S", 0.618, 0.9841, 0.1283], ["Ti", 0.2681, 0.3426, 0.6761], ["O", 0.3207, 0.4997, 0.7362], ["O", 0.0396, 0.4804, 0.5311], ["Ti", 0.3281, 0.6934, 0.4895], ["Ti", 0.3373, 0.0479, 0.3252], ["O", 0.2603, 0.2316, 0.6166], ["Ti", 0.0908, 0.3597, 0.4945], ["O", 0.2193, 0.1297, 0.3048], ["Ti", 0.1195, 0.1373, 0.7896], ["Ti", 0.2346, 0.8839, 0.7792], ["O", 0.9471, 0.0787, 0.8186], ["Ti", 0.5981, 0.3793, 0.6724], ["O", 0.2852, 0.4211, 0.3361], ["O", 0.9125, 0.9264, 0.4927], ["O", 0.8237, 0.1589, 0.6933], ["O", 0.7023, 0.0106, 0.5383], ["Ti", 0.7784, 0.9242, 0.8032], ["O", 0.4173, 0.3811, 0.4314], ["Ti", 0.3917, 0.9014, 0.6257], ["O", 0.5192, 0.4659, 0.5407], ["O", 0.455, 0.2571, 0.3456], ["O", 0.8246, 0.443, 0.6388], ["O", 0.6636, 0.6493, 0.4596], ["O", 0.8467, 0.8604, 0.7422], ["Ti", 0.7675, 0.0477, 0.6222], ["O", 0.1059, 0.3951, 0.6523], ["O", 0.8936, 0.5036, 0.8369], ["Ti", 0.6093, 0.0767, 0.7408], ["O", 0.4566, 0.5322, 0.8642], ["Ti", 0.9194, 0.3381, 0.6678], ["O", 0.7709, 0.1356, 0.2407], ["O", 0.2389, 0.2947, 0.8262], ["Ti", 0.4611, 0.5282, 0.4748], ["O", 0.6569, 0.9196, 0.3237], ["O", 0.3393, 0.7334, 0.679], ["O", 0.3654, 0.5272, 0.6234], ["Ti", 0.3846, 0.0162, 0.4773], ["O", 0.1954, 0.8632, 0.3416], ["O", 0.2778, 0.4891, 0.5078], ["O", 0.9439, 0.4506, 0.7355], ["O", 0.378, 0.7025, 0.3269], ["O", 0.6116, 0.7583, 0.6608], ["O", 0.7023, 0.1933, 0.8035], ["O", 0.8463, 0.2349, 0.5904], ["O", 0.9132, 0.753, 0.653], ["O", 0.6216, 0.415, 0.8171], ["Ti", 0.5942, 0.2442, 0.3902], ["Ti", 0.6358, 0.0536, 0.2848], ["Ti", 0.2949, 0.0948, 0.5955], ["O", 0.7285, 0.7807, 0.8501], ["O", 0.7035, 0.0061, 0.8695], ["O", 0.6453, 0.2657, 0.7151], ["Ti", 0.7079, 0.8546, 0.4975], ["Ti", 0.2379, 0.5503, 0.3632], ["O", 0.9416, 0.6909, 0.5436], ["O", 0.4915, 0.8655, 0.2363], ["O", 0.1865, 0.6574, 0.4304], ["O", 0.8822, 0.9824, 0.6165], ["Ti", 0.9203, 0.5269, 0.5655], ["Ti", 0.6216, 0.5843, 0.8354], ["O", 0.2913, 0.9765, 0.6553], ["O", 0.5126, 0.7097, 0.5257], ["Ti", 0.9401, 0.3087, 0.3722], ["O", 0.4642, 0.0639, 0.2773], ["Ti", 0.2333, 0.5908, 0.6278], ["O", 0.0838, 0.2008, 0.5182], ["O", 0.7222, 0.2151, 0.3523], ["O", 0.1659, 0.1387, 0.4163], ["O", 0.5182, 0.2587, 0.6056], ["O", 0.6453, 0.6588, 0.3456], ["O", 0.5729, 0.0005, 0.6514], ["O", 0.9578, 0.1877, 0.3275], ["O", 0.9309, 0.7102, 0.3994], ["O", 0.5842, 0.1845, 0.4758], ["O", 0.0969, 0.721, 0.739], ["O", 0.1378, 0.4821, 0.8325], ["Ti", 0.9254, 0.8388, 0.5799], ["O", 0.3955, 0.7017, 0.8023], ["Ti", 0.7457, 0.3765, 0.7855], ["O", 0.1109, 0.3718, 0.4169], ["O", 0.4262, 0.9852, 0.7606], ["O", 0.1732, 0.0018, 0.7928], ["Ti", 0.5562, 0.6322, 0.5978], ["Ti", 0.0647, 0.5842, 0.8055], ["O", 0.63, 0.9172, 0.7559], ["Ti", 0.2989, 0.4821, 0.8159], ["Ti", 0.1006, 0.0581, 0.487], ["O", 0.6935, 0.4295, 0.4078], ["O", 0.0461, 0.4771, 0.3385], ["Ti", 0.7387, 0.6131, 0.3985], ["Ti", 0.7357, 0.7091, 0.7012], ["O", 0.1803, 0.762, 0.8381], ["Ti", 0.7513, 0.2012, 0.5166], ["O", 0.1169, 0.9803, 0.5635], ["O", 0.7697, 0.5497, 0.7267], ["O", 0.8726, 0.2525, 0.4604], ["O", 0.0665, 0.611, 0.6308], ["Ti", 0.4643, 0.708, 0.7366], ["Ti", 0.2971, 0.2792, 0.3691], ["Ti", 0.1169, 0.7766, 0.4071], ["O", 0.7363, 0.7525, 0.5625], ["O", 0.1872, 0.9192, 0.4614], ["O", 0.6428, 0.552, 0.6377], ["Ti", 0.5452, 0.3163, 0.5323], ["O", 0.6566, 0.874, 0.4293], ["O", 0.4007, 0.9972, 0.5599], ["O", 0.3543, 0.1692, 0.5135], ["O", 0.406, 0.6316, 0.423], ["O", 0.3002, 0.7255, 0.5697], ["O", 0.1316, 0.2031, 0.7178], ["O", 0.4358, 0.3454, 0.7007], ["O", 0.7715, 0.6028, 0.8935], ["Ti", 0.9482, 0.6178, 0.6881], ["O", 0.592, 0.6359, 0.7588], ["Ti", 0.5612, 0.7631, 0.3637], ["O", 0.7462, 0.3806, 0.5329], ["O", 0.4247, 0.8748, 0.473], ["O", 0.4262, 0.0541, 0.3969], ["H", 0.4292, 0.7967, 0.2656], ["H", 0.5379, 0.8204, 0.2181], ["H", 0.1178, 0.0732, 0.3044], ["H", 0.9094, 0.1672, 0.2897], ["H", 0.7014, 0.0901, 0.8552], ["H", 0.8328, 0.7013, 0.9025], ["H", 0.6118, 0.9416, 0.885], ["H", 0.83, 0.5626, 0.878]]}, "definitions": "The barrier for holes is the channel's valence edge less the insulator's, and that for electrons is the insulator's conduction edge less the channel's. By our own rule, the glass's valence edge passes over one filled level for every 20 anions, which in oxides usually puts it 0.2 to 0.7 eV under the highest, and with nitrogen can put it further. Its conduction edge passes over up to as many empty levels that are spread over fewer than ten atoms.", "run_times": ["r²SCAN and HSE06 on the channel in our DFT code, 2 runs (3 to 12 atoms): 22 to 28 s each on 16 vCPUs (AMD EPYC, Intel Xeon).", "melt, quench and vibrations of the glass with PET-MAD, 6 runs (105 atoms): 1,273 to 3,228 s each on 4 vCPUs (AMD EPYC, Intel Xeon).", "r²SCAN relaxation of the glass in our DFT code, 6 runs (105 atoms): 143 to 1,404 s each on 16 vCPUs (AMD EPYC, Intel Xeon).", "levels of the glass in our DFT code, once with HSE06 and twice with dielectric-dependent PBE0, 6 runs (105 atoms): 282 to 732 s each on 16 vCPUs (AMD EPYC).", "melt and quench of the film with PET-MAD, 16 runs (126 atoms): 887 to 2,590 s each on 4 vCPUs (AMD EPYC, Intel Xeon).", "relaxation of the sheet on the film with PET-MAD and D3, 16 runs (162 atoms): 383 to 640 s each on 4 vCPUs (AMD EPYC).", "r²SCAN+rVV10 relaxation of the stack in our DFT code, 16 runs (162 atoms): 61 to 363 s each on 16 vCPUs (AMD EPYC, Intel Xeon)."]}